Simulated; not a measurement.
{"formula": "MgNiO3", "space_group": "R-3", "property": "refractive index and optical absorption", "method": {"name": "r²SCAN+U by independent particles, moved to HSE06's gap, without excitons, local fields, phonons or spin–orbit coupling", "program": "dft", "known_error": "In our test on pyrite, in which so large a shift was set by d levels, this method put the edge of absorption over 1 eV too high."}, "notes": ["The onsets share the error of HSE06's gap. In our tests on eight compounds of Cr, Fe, Co or Ni without moments, HSE06's gap was always wider than the measured one, by 0.5 to 2.3 eV, about as much as it lay above plain r²SCAN's.", "Coordinates of k are in the reciprocal axes of the conventional cell.", "The remaining notes are on the crystal's structure and ground state.", "In a compound of low-spin Fe, Co or Ni without moments, the gap in r²SCAN+U can be too wide as well as too narrow."], "caution": "Some of these results are doubtful; see the notes after them.", "structure": {"cell": {"a": 4.879, "c": 13.523}, "sites": [["Mg", "6c", 0, 0, 0.1392], ["Ni", "6c", 0, 0, 0.3396], ["O", "18f", 0.0181, 0.3778, 0.923]], "relaxed_in": "r²SCAN+U (U = 2.4 eV on Ni)", "starting_structure": "a guess, made by putting other elements into another crystal's structure, and relaxing or resizing it with learned potentials"}, "values": {"refractive_index_at_long_wavelengths": 2.59, "electronic_permittivity": 6.7, "refractive_index_at_589_nm": 2.86, "refractive_index_at_589_nm_by_polarisation": {"across c": 2.93, "along c": 2.71}, "birefringence_at_long_wavelengths": 0.165, "birefringence_at_589_nm": 0.224, "abbe_number": 6.8, "onset_of_direct_absorption_at_1_per_μm_eV": 3.15, "onset_above_band_gap_eV": 0.03, "onset_of_direct_absorption_at_10_per_μm_eV": 3.21, "direct_absorption_at_589_nm_per_μm": 0, "efficiency_of_an_ideal_solar_cell_0.5_μm_thick_by_direct_absorption_percent": 3.1}, "ground_state": {"method": "r²SCAN+U", "program": "dft", "energy_above_hull_meV_per_atom": 78, "magnetic_order": "none"}, "notes_on_the_results": {"notes": ["The shift to HSE06's gap, of 1.21 eV, is probably set by d or f levels. It would then be false for the other transitions, and this spectrum far from the real one.", "Every transition is moved up by 1.21 eV, which makes the least direct gap 3.15 eV, as in HSE06. The band gap in HSE06 is 3.12 eV, and without phonons nothing is absorbed between the two.", "The transition across r²SCAN+U's least direct gap, at a point near k = (0.65, −0.28, 0.06), is weak: its Kane energy 2|p|²/m is 0.07 eV, as a mean over polarisations (0.10 across c and 0.01 along c). No transition at that point up to 3.0 eV higher has a mean Kane energy of 1 eV. But absorption is strong just above that gap, so the transition across the least direct gap doesn't describe the edge.", "The polarisations' onsets lie close together: their spread, from where one reaches 1 per μm to where all do, is 0.04 eV.", "Up to 10 eV, the mean ε₂, smoothed, has 5 peaks, of which the lowest in energy and the most prominent are 12 at 3.4 eV, 13 at 4.1 eV, 13 at 5.0 eV and 2.3 at 8.1 eV.", "Sunlight (AM1.5G) offers 1.3 mA/cm² above the band gap of 3.12 eV, of which a film 500 nm thick on a mirror, with no reflection at its front, absorbs 1.2. With only the radiative loss of a perfect absorber with that gap, a film's efficiency would be 3.1%.", "If this gap lies between the filled and the empty d levels of Ni, HSE06 may overstate it, since in pyrite it sets such levels over 1 eV farther apart than GW does (Zhang and Jiang, 2021, Front. Chem. 9, 747972). The onsets would then be too high, and the index too low."]}, "run_times": {"this_property": ["HSE06 single point with band energies (10 atoms, 100 k-points, bands at 3 k-points): 17 s on 16 vCPUs (AMD EPYC).", "r²SCAN+U single point with independent-particle optics, 2 runs (10 atoms, 432 k-points): 9 s (1 k-point for the optics, 24 empty bands) and 4.4 min (34 empty bands) on 4 vCPUs (AMD EPYC).", "Together these used 23 vCPU-minutes."]}}